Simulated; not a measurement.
{"formula": "V9Cr3B8", "space_group": "P2/m", "property": "electric field gradients and quadrupole couplings", "method": {"name": "r²SCAN", "program": "dft", "known_error": "In our tests on 74 crystals, none a known magnet or with a U, 83 quadrupole couplings lay typically 10% from the measured ones, but small ones can be far off, and in four salts with nearly degenerate d orbitals Fe's Mössbauer splittings were mostly 1.6 to 3 times too large."}, "notes": ["The gradients are for atoms at rest. Vzz is the tensor's principal value of largest size. A coupling is the size of eQVzz/h, for the isotope's tabulated quadrupole moment Q (Stone, IAEA, INDC(NDS)-0833, 2021). A site's number counts its element's sites in the structure's order.", "The gradients are those of the magnetic state, whose order, uneven filling of the orbitals or slight distortion can give a site a gradient or an asymmetry that the structure's symmetry forbids. Where it makes a site's atoms differ, the largest is given. An NQR line leaves out the hyperfine field of that order, which would split it.", "The remaining notes are on the crystal's structure and ground state.", "r²SCAN puts the magnetic metals Cr, Fe and Co too low in energy beside many of their compounds, so one that has been made can seem unstable, most of all where that element is among its competing phases."], "caution": "Some of these results are doubtful; see the notes after them.", "structure": {"cell": {"a": 5.636, "b": 2.992, "c": 11.274, "beta": 90}, "sites": [["V", "1a", 0, 0, 0], ["V", "2n", 0.1788, 0.5, 0.3404], ["V", "2n", 0.1806, 0.5, 0.8374], ["V", "2n", 0.3214, 0.5, 0.5889], ["V", "2n", 0.323, 0.5, 0.0907], ["Cr", "1c", 0, 0, 0.5], ["Cr", "2m", 0.4997, 0, 0.2508], ["B", "2m", 0.1124, 0, 0.6925], ["B", "2m", 0.1129, 0, 0.1953], ["B", "2m", 0.3875, 0, 0.4438], ["B", "2m", 0.3884, 0, 0.9435]], "relaxed_in": "r²SCAN", "starting_structure": "a calculated one from the Materials Project"}, "values": {"sites": {"V1": {"Vzz_1e21_V_per_m2": 0.9, "asymmetry": 0.59, "isotope": "51V", "quadrupole_coupling_size_MHz": 1.14, "highest_NQR_line_MHz": 0.235}, "V2": {"Vzz_1e21_V_per_m2": 0.84, "asymmetry": 0.67, "isotope": "51V", "quadrupole_coupling_size_MHz": 1.05, "highest_NQR_line_MHz": 0.215}, "V3": {"Vzz_1e21_V_per_m2": -1.07, "asymmetry": 0.53, "isotope": "51V", "quadrupole_coupling_size_MHz": 1.35, "highest_NQR_line_MHz": 0.28}, "V4": {"Vzz_1e21_V_per_m2": 0.84, "asymmetry": 0.64, "isotope": "51V", "quadrupole_coupling_size_MHz": 1.06, "highest_NQR_line_MHz": 0.217}, "V5": {"Vzz_1e21_V_per_m2": -1.17, "asymmetry": 0.41, "isotope": "51V", "quadrupole_coupling_size_MHz": 1.47, "highest_NQR_line_MHz": 0.309}, "Cr1": {"Vzz_1e21_V_per_m2": 1.56, "asymmetry": 0.38, "isotope": "53Cr", "quadrupole_coupling_size_MHz": 5.67, "highest_NQR_line_MHz": 2.9}, "Cr2": {"Vzz_1e21_V_per_m2": 1.31, "asymmetry": 0.01, "isotope": "53Cr", "quadrupole_coupling_size_MHz": 4.73, "highest_NQR_line_MHz": 2.37}, "B1": {"Vzz_1e21_V_per_m2": 0.17, "asymmetry": 0.71, "Vzz_axis": "along b", "isotope": "11B", "quadrupole_coupling_size_MHz": 0.171, "highest_NQR_line_MHz": 0.092}, "B2": {"Vzz_1e21_V_per_m2": 0.23, "asymmetry": 0.77, "Vzz_axis": "along b", "isotope": "11B", "quadrupole_coupling_size_MHz": 0.228, "highest_NQR_line_MHz": 0.124}, "B3": {"Vzz_1e21_V_per_m2": 0.18, "asymmetry": 0.74, "Vzz_axis": "along b", "isotope": "11B", "quadrupole_coupling_size_MHz": 0.172, "highest_NQR_line_MHz": 0.094}, "B4": {"Vzz_1e21_V_per_m2": 0.23, "asymmetry": 0.85, "Vzz_axis": "along b", "isotope": "11B", "quadrupole_coupling_size_MHz": 0.222, "highest_NQR_line_MHz": 0.124}}}, "ground_state": {"method": "r²SCAN", "program": "dft", "energy_above_hull_meV_per_atom": 15, "magnetic_order": "ferromagnetic", "kind_of_order_is_decided_in_this_method": false}, "notes_on_the_results": {"notes": ["By Löwdin's projections, B2's p orbital along the axis of Vzz holds 0.91 electrons, and the two across it 0.94 each on average; B3's p orbital along the axis of Vzz holds 0.91 electrons, and the two across it 0.94 each on average; B4's p orbital along the axis of Vzz holds 0.91 electrons, and the two across it 0.94 each on average. These counts move charge from anions to cations, so they compare only between sites with like neighbours, and to about 0.03 electron. In our tests an imbalance of under 0.2 electron followed the gradient poorly.", "At V1, V2, V3, V4, V5, Cr1 and Cr2, a coarser mesh of k-points may change the gradient by up to a quarter, or by 0.04 × 10²¹ V/m² where it is small.", "Where the asymmetry is near 1, Vzz's sign and axis say little.", "The remaining notes are on the crystal's structure and ground state.", "The magnetic order is undecided, since the lowest states are too close to rank with confidence. DFT often gives a metal weak moments that the real one lacks, so this one's may not be real."]}, "run_times": {"this_property": ["r²SCAN single point with electric field gradients, 2 runs (20 atoms, spin-polarised): 86 s (504 k-points) and 2.5 min (960 k-points) on 16 vCPUs (AMD EPYC).", "r²SCAN single point (20 atoms, 504 k-points, spin-polarised): 2.7 min on 16 vCPUs (AMD EPYC).", "Together these used 1.8 vCPU-hours."]}}